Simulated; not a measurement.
{"formula": "Pd2AgAu", "space_group": "R3m", "property": "optical response and colour of a metal", "method": {"name": "r²SCAN", "program": "dft", "known_error": "In our tests on 21 metals, its reflectance near 633 nm missed the measured one by 4 percentage points in the median, but by 19 to 28 in copper, TiN and AuAl₂, and in an earlier test by 38 in VN."}, "notes": ["The spectrum is that of independent particles, without local fields or spin–orbit coupling. The free electrons' damping isn't calculated, but taken as 0.1 eV. The transitions between bands are smeared by 0.1 eV, and their lifetimes, which would smooth peaks and dips, are left out.", "A reflectance is a flat surface's at normal incidence, and the colour is that of its mirror reflection in daylight. They and ε are means over polarisations. The film is free-standing and has that mean ε, and the sunlight is AM1.5G. The sphere is far smaller than the wavelength, and a value for a range is a mean over photon energy.", "r²SCAN puts the filled d bands of Ag and Au too high, so any transitions from them begin too low, in a true metal by some tenths of an eV.", "The lowest plasmon is taken as the first energy at which ε₁ rises through zero with an ε₂ under 2, or under 5 if that zero is sharp."], "values": {"unscreened_plasma_energy_of_free_electrons_eV": 5.55, "least_unscreened_plasma_energy_over_polarisations_eV": 4.77, "polarisation_of_plasmon_and_onset": "across c", "lowest_plasmon_eV": null, "interband_onset_eV": null, "reflectance_percent": {"450 nm": 57, "550 nm": 64, "633 nm": 69, "650 nm": 69}, "permittivity_at_633_nm": {"ε1": -12, "ε2": 16}, "interband_ε2": {"0.5 eV": 92, "0.75 eV": 71, "1 eV": 38, "1.25 eV": 28, "1.5 eV": 25, "2 eV": 15, "3 eV": 8.9, "5 eV": 4.5}, "plasmonic_quality_−ε1/ε2_at_633_nm": 0.78, "colour_CIELAB": {"L*": 84, "a*": 1, "b*": 6, "C*": 6}, "sunlight_absorbed_by_an_opaque_piece_percent": 30, "daylight_through_a_10_nm_film_percent": 29, "width_of_hyperbolic_range_eV": 0.0, "absorption_of_a_small_sphere_in_water_um2_per_um3": {"400 to 700 nm": 21, "700 to 1350 nm": 3.8}, "mean_interband_ε2_from_800_to_2500_nm": 47}, "structure": {"cell": {"a": 2.834, "c": 27.779}, "sites": [["Pd", "3a", 0, 0, 0], ["Pd", "3a", 0, 0, 0.2528], ["Ag", "3a", 0, 0, 0.5038], ["Au", "3a", 0, 0, 0.7502]], "relaxed_in": "r²SCAN", "starting_structure": "a calculated one from the Materials Project"}, "ground_state": {"method": "r²SCAN", "program": "dft", "energy_above_hull_meV_per_atom": 55, "magnetic_order": "none"}, "notes_on_the_results": {"notes": ["The free electrons' plasma energy is 5.55 eV (5.9 across c and 4.8 along c). The plasmon is given for light polarised across c, where the crystal conducts best. That polarisation's ε₁ first rises through zero at 6.33 eV, but with an ε₂ of 3.5 that is too damped to count as a plasmon. With such a loss a zero counts only if its width is under a fifth of its energy, and this one's width is more than that energy. That polarisation has no plasmon up to 24 eV.", "For light polarised across c, the ε₂ of the transitions between bands is already over 1 at 0.3 eV, the lowest energy that is looked at, so no onset is given.", "At 633 nm, depending on the polarisation, it reflects 67% across c and 71% along c, a contrast of 4 points.", "The absorption of a small sphere of it in water has no strong, clear peak between 0.5 and 5 eV, but rises to 97 μm² per μm³ by 5 eV. The sphere's plasmon needs ε₁ near −3.5 and a small ε₂.", "From 6.77 eV to 7.07 eV, ε₁ is negative for one polarisation and positive for another. But to count as hyperbolic it has to be larger in size than ε₂ in both, and no such range is 0.05 eV wide. Within that stretch it comes nearest at 6.92 eV, where ε is −0.14 + 3.1i across c and 0.12 + 2.9i along c.", "The remaining notes are on the crystal's structure and ground state.", "The crystal lies 55 meV per atom above another structure of this formula, one built by analogy with a form of LiPd₂Au, in space group Imma."]}, "run_times": {"this_property": ["r²SCAN single point with independent-particle optics (4 atoms, 1,024 k-points, 71 bands, k·p interpolation between the k-points): 2.5 min on 4 vCPUs (Intel Xeon)."]}}